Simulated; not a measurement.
{"material": "amorphous SiO₂/largely crystalline HfO₂ with an oxide layer of 75% Nb and 25% Mo", "family": "dipole layers between amorphous silica and largely crystalline hafnia", "design": {"dopant": "Mo", "codopant": "Nb", "share": 75}, "added_cations_1e14_per_cm2": {"Mo": 1.81, "Nb": 5.44}, "method": "Learned potentials made this structure. NEP89 quenched the two films, and PET-MAD relaxed them, and then, with every mass set to 25 u, melted the middle of the stack at 5000 K, held it at 3200 K for 4.5 ps, cooled it to 1400 K in 9 ps and then to 100 K, and relaxed it. r²SCAN at 500 eV (PAW, Γ point, dipole correction) then relaxed it for up to 12 steps, towards 0.12 eV/Å. Atoms tagged 0 stayed where the potentials put them, and those tagged 2 moved as one body. The undoped stacks' and crystalline oxides' values were calculated beforehand in the DFT code, with the same PAW files. A threshold shift is the vacuum step of a blank, which is the same stack with a layer of HfO₂, less this stack's.", "check_against_measurements": "This method missed its check: for six elements, differences between mean shifts were 0.32 V off, where 0.25 was allowed and predicting no change gives 0.44. That supports a large change's direction, and not its size. The other quantities are unchecked. No measured shift was compared for Mo. No measured shift was compared for Nb.", "limits": "There is no silicon channel, gate metal or fixed charge, and the layer was put at the interface by hand. The potentials have no explicit long-range electrostatics. PET-MAD's energies favour large dipoles more than r²SCAN's do, so it probably exaggerates differences between layers. The slab's free faces can set its gap. The melt's height is fixed by an assumed volume for each oxide, which the added thickness mostly repeats.", "note": "This is one small glass. Its step scatters from glass to glass by 0.6 to 1.2 V, depending on the layer, so only the mean of many is a prediction. A state's shares are as the DFT code divides it among the atoms, and another division would give other shares.", "zero_of_the_shifts": "The blank only adds HfO₂ to HfO₂, which should shift nothing, yet its vacuum step lies 0.26 ± 0.05 V from that of the stack with no layer, for an unknown cause. So the zero of these shifts is unsure by about that much, and those from the blank were mostly more negative than the measured ones. This layer's mean shift is negative from the blank and positive from the stack with no layer, so the calculation doesn't show which way it moves a threshold.", "threshold_shift_of_all_cells_V": {"mean": -0.178, "standard_error": 0.065, "cells": 124, "mean_from_the_stack_with_no_layer": 0.084}, "r2SCAN": {"vacuum_step_hafnia_less_silica_eV": -2.452, "slab_gap_eV": 2.427, "highest_filled_state_shares": {"Si": 0.04, "O": 0.95, "Hf": 0.01, "Nb": 0.0, "Mo": 0.0}, "lowest_empty_state_shares": {"Si": 0.0, "O": 0.38, "Hf": 0.03, "Nb": 0.06, "Mo": 0.53}, "threshold_shift_V": 1.048, "largest_force_left_eV_per_angstrom": 0.081, "dopants": {"Mo": {"effective_coordination_number": 4.24, "oxygen_bond_angstrom": 1.81, "share_of_its_oxygens_on_Si": 0.0, "share_of_its_oxygens_on_Hf": 0.3}, "Nb": {"effective_coordination_number": 4.38, "oxygen_bond_angstrom": 1.906, "share_of_its_oxygens_on_Si": 0.14, "share_of_its_oxygens_on_Hf": 0.36}}, "Si_O_Si_bridges": 45, "oxygens_on_one_Si": 6, "O_O_bonds": 0}, "structure_from_the_learned_potentials": {"cell_angstrom": [10.5, 10.5, 30.0], "elements": "Si O Si O O Si Si O Si O O O O Si O Si O O O O Si O Si O O Si Si Si O O O O Si O O Si O O O Si O O O Si O Si O O O O O O O Si Si O O O O O O O Si Si Si O Si O O Si O O O Hf O O O Hf Hf O Hf O O O O O O O O O O Hf O O O Hf O O O Hf O O O O O Hf O O O Hf O Hf O Hf Hf O Hf O O O O O Hf Hf O Hf Hf O O O Hf O Hf Hf O O Hf O O O Hf O Hf Hf Nb O O O O O O O Mo O Nb O O O O Mo Nb O Nb O O Nb O O O O O O Nb", "tags": "00001100011011111111101000011110101011010100110101001100111000000000110012211121221212212221111111212211222122122122121112221111221221122122211111111111111111111111111111111", "positions_angstrom": [[4.75, 7.036, 8.61], [2.42, 5.132, 5.864], [0.911, 1.338, 6.129], [9.968, 1.146, 5.36], [8.609, 0.135, 12.146], [7.34, 5.637, 9.325], [4.015, 5.354, 6.242], [6.361, 6.863, 8.82], [9.177, 10.267, 5.793], [10.241, 8.058, 9.842], [7.501, 7.35, 17.356], [8.077, 5.046, 7.963], [2.267, 3.535, 12.392], [4.077, 0.477, 10.771], [6.544, 4.369, 9.909], [0.267, 8.177, 11.4], [3.104, 4.397, 10.11], [9.702, 7.445, 12.344], [4.573, 0.457, 9.234], [2.212, 8.704, 9.273], [1.686, 4.668, 9.38], [4.184, 5.686, 7.851], [2.963, 8.22, 10.656], [8.884, 2.545, 8.075], [4.571, 6.675, 5.454], [6.017, 2.934, 6.217], [1.333, 4.062, 6.458], [6.422, 3.063, 10.822], [1.757, 7.509, 11.495], [7.028, 7.56, 12.574], [3.442, 9.604, 11.307], [9.097, 10.41, 7.433], [0.718, 3.345, 11.903], [2.568, 8.235, 5.473], [3.045, 1.719, 10.831], [8.727, 3.839, 7.102], [0.463, 9.745, 11.708], [6.722, 1.727, 9.859], [7.56, 3.459, 6.012], [8.31, 6.628, 12.218], [10.188, 4.301, 6.465], [7.384, 2.75, 12.069], [1.618, 2.688, 5.623], [0.97, 7.788, 8.826], [1.335, 6.195, 8.989], [9.992, 0.498, 11.414], [4.386, 8.223, 7.55], [0.242, 1.812, 11.95], [6.209, 0.022, 7.469], [9.709, 0.713, 9.838], [0.701, 8.116, 7.291], [10.209, 9.089, 5.273], [0.576, 4.002, 10.401], [3.388, 3.266, 11.236], [6.171, 10.5, 5.839], [0.667, 1.459, 7.729], [8.192, 6.108, 10.662], [4.958, 3.302, 11.535], [4.143, 7.267, 10.086], [5.818, 1.536, 5.378], [7.659, 10.104, 5.263], [1.819, 3.884, 7.98], [4.148, 8.184, 5.927], [5.887, 1.155, 8.579], [1.2, 8.951, 5.987], [4.926, 4.071, 5.825], [9.696, 1.158, 8.319], [5.078, 9.391, 5.338], [10.273, 4.084, 12.946], [9.322, 4.455, 14.164], [1.77, 10.483, 5.999], [5.759, 2.565, 7.788], [4.172, 0.814, 20.464], [4.232, 2.563, 24.312], [0.232, 9.566, 22.724], [1.318, 4.323, 21.108], [2.288, 7.705, 17.058], [5.178, 9.659, 20.69], [6.898, 7.812, 23.21], [0.126, 1.814, 16.466], [4.235, 6.061, 24.311], [3.089, 0.813, 24.734], [6.68, 0.792, 21.116], [5.531, 7.811, 24.682], [5.884, 9.906, 13.921], [0.234, 6.065, 22.724], [5.482, 9.565, 22.726], [2.718, 0.17, 15.689], [0.279, 4.312, 24.679], [8.008, 2.562, 22.921], [8.01, 6.063, 22.919], [5.127, 6.025, 20.568], [6.742, 2.562, 19.288], [6.204, 5.701, 18.789], [6.511, 9.609, 19.17], [2.495, 4.33, 19.419], [5.339, 0.65, 11.748], [1.092, 5.993, 19.105], [8.338, 4.313, 24.732], [10.342, 6.111, 20.644], [5.48, 2.564, 22.725], [3.09, 7.814, 24.733], [9.293, 4.085, 20.658], [6.608, 7.675, 20.936], [0.229, 2.562, 22.721], [9.484, 2.562, 24.309], [3.088, 4.313, 24.737], [1.34, 0.897, 21.143], [5.53, 4.312, 24.681], [9.487, 9.562, 24.312], [6.049, 1.766, 14.441], [9.483, 6.062, 24.309], [0.282, 0.814, 24.681], [7.887, 8.005, 19.282], [1.647, 4.313, 23.208], [2.76, 9.564, 22.922], [0.108, 2.511, 20.662], [5.483, 6.062, 22.724], [4.163, 8.849, 15.219], [4.862, 7.961, 17.633], [4.039, 8.028, 20.414], [8.341, 0.815, 24.736], [4.234, 9.563, 24.311], [6.897, 0.813, 23.211], [4.013, 4.214, 20.882], [7.685, 0.748, 19.249], [6.948, 0.914, 12.766], [3.633, 5.953, 19.132], [2.758, 2.564, 22.923], [2.761, 6.062, 22.922], [7.78, 4.377, 19.328], [5.53, 0.814, 24.683], [1.647, 0.812, 23.207], [0.345, 9.694, 20.55], [1.354, 7.74, 21.045], [8.009, 9.563, 22.928], [1.649, 7.813, 23.208], [8.724, 6.17, 19.426], [8.34, 7.81, 24.736], [0.281, 7.814, 24.68], [6.896, 4.313, 23.208], [6.573, 4.462, 21.048], [2.412, 7.642, 19.161], [5.163, 2.527, 20.598], [4.081, 3.548, 16.842], [9.436, 0.866, 20.221], [6.07, 6.878, 15.212], [10.34, 4.662, 15.452], [9.176, 3.966, 17.833], [6.137, 3.336, 16.761], [8.205, 1.541, 17.44], [8.375, 0.374, 15.205], [2.246, 8.832, 15.664], [3.88, 2.325, 15.521], [0.273, 3.581, 16.998], [9.425, 8.218, 20.536], [5.683, 0.525, 16.695], [1.483, 9.412, 19.026], [0.942, 2.962, 18.912], [5.828, 6.724, 17.02], [7.237, 2.191, 15.868], [4.188, 7.425, 12.814], [4.648, 0.368, 15.273], [2.201, 4.157, 17.144], [8.348, 3.284, 14.823], [5.537, 7.99, 13.711], [1.744, 8.059, 14.267], [8.363, 5.583, 13.498], [0.403, 9.521, 16.042], [4.028, 3.004, 18.664], [4.595, 5.342, 16.569], [8.899, 9.692, 18.181], [9.551, 0.131, 16.577]]}, "structure_after_r2SCAN": {"cell_angstrom": [10.5, 10.5, 30.0], "elements": "Si O Si O O Si Si O Si O O O O Si O Si O O O O Si O Si O O Si Si Si O O O O Si O O Si O O O Si O O O Si O Si O O O O O O O Si Si O O O O O O O Si Si Si O Si O O Si O O O Hf O O O Hf Hf O Hf O O O O O O O O O O Hf O O O Hf O O O Hf O O O O O Hf O O O Hf O Hf O Hf Hf O Hf O O O O O Hf Hf O Hf Hf O O O Hf O Hf Hf O O Hf O O O Hf O Hf Hf Nb O O O O O O O Mo O Nb O O O O Mo Nb O Nb O O Nb O O O O O O Nb", "tags": "00001100011011111111101000011110101011010100110101001100111000000000110012211121221212212221111111212211222122122122121112221111221221122122211111111111111111111111111111111", "positions_angstrom": [[4.75, 7.036, 8.61], [2.42, 5.132, 5.864], [0.911, 1.338, 6.129], [9.968, 1.146, 5.36], [8.642, 0.2, 12.196], [7.35, 5.652, 9.314], [4.015, 5.354, 6.242], [6.361, 6.863, 8.82], [9.177, 10.267, 5.793], [10.262, 8.093, 9.851], [7.293, 7.926, 17.401], [8.077, 5.046, 7.963], [2.268, 3.578, 12.407], [4.185, 0.471, 10.835], [6.611, 4.388, 9.966], [0.284, 8.271, 11.402], [3.11, 4.334, 10.101], [9.653, 7.61, 12.326], [4.587, 0.479, 9.272], [2.204, 8.73, 9.284], [1.7, 4.671, 9.38], [4.184, 5.686, 7.851], [2.969, 8.244, 10.646], [8.884, 2.545, 8.075], [4.571, 6.675, 5.454], [6.017, 2.934, 6.217], [1.333, 4.062, 6.458], [6.448, 3.054, 10.833], [1.763, 7.578, 11.528], [6.972, 7.767, 12.488], [3.56, 9.571, 11.328], [9.097, 10.41, 7.433], [0.704, 3.435, 11.939], [2.568, 8.235, 5.473], [3.109, 1.673, 10.984], [8.727, 3.839, 7.102], [0.505, 9.84, 11.695], [6.738, 1.747, 9.844], [7.56, 3.459, 6.012], [8.256, 6.819, 12.128], [10.188, 4.301, 6.465], [7.41, 2.758, 12.091], [1.618, 2.688, 5.623], [0.97, 7.788, 8.826], [1.372, 6.21, 9.003], [10.0, 0.575, 11.423], [4.386, 8.223, 7.55], [0.217, 1.906, 11.964], [6.209, 0.022, 7.469], [9.702, 0.747, 9.85], [0.701, 8.116, 7.291], [10.209, 9.089, 5.273], [0.573, 4.088, 10.437], [3.404, 3.254, 11.269], [6.171, 10.5, 5.839], [0.667, 1.459, 7.729], [8.193, 6.234, 10.609], [4.98, 3.316, 11.543], [4.126, 7.254, 10.088], [5.818, 1.536, 5.378], [7.659, 10.104, 5.263], [1.819, 3.884, 7.98], [4.148, 8.184, 5.927], [5.887, 1.155, 8.579], [1.2, 8.951, 5.987], [4.926, 4.071, 5.825], [9.696, 1.158, 8.319], [5.078, 9.391, 5.338], [10.265, 4.17, 13.014], [9.215, 4.665, 14.103], [1.77, 10.483, 5.999], [5.759, 2.565, 7.788], [3.983, 1.46, 20.485], [3.999, 3.214, 24.337], [-0.001, 10.218, 22.749], [1.136, 4.951, 21.13], [2.045, 8.307, 17.089], [4.983, 10.305, 20.704], [6.665, 8.464, 23.234], [-0.103, 2.253, 16.567], [4.002, 6.713, 24.336], [2.856, 1.465, 24.759], [6.478, 1.448, 21.127], [5.298, 8.462, 24.706], [5.787, 10.123, 14.056], [0.001, 6.716, 22.748], [5.249, 10.217, 22.75], [2.478, 0.592, 15.37], [0.046, 4.964, 24.703], [7.775, 3.214, 22.945], [7.777, 6.714, 22.943], [4.926, 6.665, 20.592], [6.586, 3.193, 19.28], [6.002, 6.292, 18.831], [6.327, 10.241, 19.195], [2.318, 4.96, 19.434], [5.481, 0.638, 11.773], [0.902, 6.624, 19.138], [8.105, 4.964, 24.756], [10.146, 6.765, 20.659], [5.246, 3.215, 22.75], [2.857, 8.465, 24.758], [9.101, 4.734, 20.708], [6.398, 8.311, 20.962], [-0.004, 3.213, 22.746], [9.251, 3.213, 24.333], [2.855, 4.965, 24.761], [1.11, 1.532, 21.173], [5.297, 4.963, 24.706], [9.254, 10.213, 24.337], [5.787, 2.078, 14.35], [9.25, 6.713, 24.334], [0.049, 1.465, 24.706], [7.694, 8.63, 19.283], [1.414, 4.964, 23.233], [2.527, 10.215, 22.946], [-0.094, 3.156, 20.689], [5.25, 6.714, 22.749], [3.922, 9.191, 15.196], [4.671, 8.53, 17.645], [3.835, 8.694, 20.42], [8.108, 1.466, 24.761], [4.001, 10.214, 24.335], [6.664, 1.464, 23.235], [3.826, 4.842, 20.902], [7.493, 1.373, 19.232], [7.024, 0.981, 12.924], [3.433, 6.597, 19.181], [2.524, 3.215, 22.948], [2.528, 6.713, 22.946], [7.609, 5.005, 19.371], [5.297, 1.466, 24.708], [1.414, 1.464, 23.231], [0.127, 10.335, 20.556], [1.151, 8.388, 21.069], [7.776, 10.215, 22.952], [1.416, 8.464, 23.232], [8.547, 6.794, 19.423], [8.107, 8.462, 24.76], [0.048, 8.466, 24.704], [6.663, 4.964, 23.232], [6.379, 5.09, 21.078], [2.206, 8.284, 19.173], [4.988, 3.164, 20.594], [3.852, 4.07, 16.828], [9.241, 1.522, 20.187], [6.04, 7.296, 15.259], [10.123, 4.999, 15.443], [8.989, 4.434, 17.911], [5.901, 3.846, 16.657], [7.886, 1.985, 17.344], [8.142, 0.817, 15.09], [2.062, 9.242, 15.558], [3.66, 2.78, 15.603], [0.074, 4.039, 17.04], [9.217, 8.835, 20.573], [5.369, 0.931, 16.662], [1.266, 10.048, 19.044], [0.784, 3.561, 18.956], [5.623, 7.263, 17.063], [6.923, 2.62, 15.792], [4.139, 7.466, 12.993], [4.438, 0.726, 15.182], [1.983, 4.694, 17.143], [8.162, 3.584, 14.78], [5.524, 8.203, 13.671], [1.456, 8.344, 14.284], [8.276, 5.748, 13.372], [0.162, 10.011, 15.974], [3.87, 3.624, 18.682], [4.382, 5.91, 16.627], [8.737, 10.24, 18.205], [9.33, 0.587, 16.513]]}, "run_times": ["melt and quench of 2 cells with the learned potential PET-MAD, 64 runs (173 atoms): 2,499 to 8,274 s each on 4 vCPUs (AMD EPYC, Intel Xeon).", "r²SCAN relaxation, 127 runs (173 atoms): 129 to 1,338 s each on 16 vCPUs (AMD EPYC, Intel Xeon).", "HSE06 single point, 4 runs (173 atoms): 445 to 1,099 s each on 16 vCPUs (AMD EPYC, Intel Xeon)."]}